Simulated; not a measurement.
{"material": "amorphous Al₇₀Si₃₀ oxynitride with 39% N", "nominal_atomic_percent": {"Al": 29.4, "N": 22.62, "O": 35.38, "Si": 12.6}, "how_its_cells_were_made": "The learned potential PET-MAD-S 1.6 cooled 6 melts of about 100 atoms (starting temperature 3800 to 4200 K) at 83 to 91 K/ps, with its pressure corrected to DFT's, to 45% of their starting temperature, and then to 300 K in a few ps. VASP, in r²SCAN+rVV10 without spin, then relaxed each glass's atoms and volume at 0 K. Springs kept the hot anions from pairing. So fast a quench leaves more disorder than a real glass has, and the composition may really crystallise or unmix.", "cell": "Number 5 of 6. One cell's values scatter about the glass's.", "atoms_in_the_cell": {"Al": 29, "N": 23, "O": 35, "Si": 13}, "structure": {"method": "A learned potential's quench, last relaxed in r²SCAN+rVV10 by our DFT code.", "cubic_cell_side_angstrom": 10.298, "positions_angstrom": {"Al": [[9.88, 2.51, 6.4], [4.54, 5.22, 8.48], [6.88, 1.67, 5.15], [6.63, 3.53, 2.5], [1.37, 0.3, 4.78], [4.95, 7.29, 5.35], [2.54, 5.19, 4.51], [10.25, 6.06, 4.09], [0.59, 1.05, 1.91], [1.86, 7.77, 5.32], [0.61, 5.1, 7.05], [8.05, 7.37, 6.22], [5.47, 6.56, 2.57], [1.11, 2.04, 9.2], [5.34, 0.56, 1.98], [3.12, 2.19, 3.22], [5.14, 4.24, 4.66], [3.53, 8.46, 7.39], [8.2, 0.79, 2.29], [6.03, 0.31, 7.28], [2.83, 2.76, 6.18], [9.22, 3.55, 0.56], [6.84, 9.22, 4.13], [5.99, 7.53, 8.2], [3.15, 1.46, 0.3], [8.59, 6.13, 1.64], [4.48, 9.21, 9.72], [8.86, 0.12, 5.6], [4.17, 10.24, 5.02]], "N": [[5.08, 9.23, 7.97], [8.29, 7.35, 8.13], [9.55, 2.25, 2.06], [0.32, 8.35, 9.52], [3.6, 8.52, 5.49], [8.29, 4.39, 2.22], [2.78, 8.49, 9.43], [9.66, 7.13, 2.71], [6.61, 1.93, 1.51], [0.8, 8.92, 4.38], [3.32, 3.47, 4.54], [7.91, 1.36, 6.71], [5.95, 0.02, 5.37], [2.87, 1.99, 8.81], [1.32, 0.68, 0.26], [4.44, 0.27, 0.5], [6.79, 9.62, 2.23], [1.31, 5.85, 8.57], [8.93, 4.72, 7.36], [1.64, 8.55, 1.71], [8.24, 2.52, 9.67], [8.93, 3.34, 4.93], [1.16, 6.01, 5.54]], "O": [[8.28, 8.8, 5.28], [9.75, 9.97, 2.24], [5.91, 7.67, 3.9], [1.18, 3.4, 6.61], [4.21, 5.77, 5.02], [6.53, 4.53, 5.81], [4.09, 7.11, 1.69], [8.33, 8.65, 0.27], [3.46, 4.78, 9.77], [5.87, 8.13, 10.08], [0.45, 4.48, 3.37], [10.06, 1.87, 8.1], [3.99, 3.91, 7.35], [6.78, 0.77, 9.0], [6.11, 2.78, 4.05], [5.53, 4.86, 2.91], [5.43, 2.96, 9.46], [2.78, 0.96, 5.69], [2.23, 6.57, 3.41], [4.23, 0.73, 3.38], [0.77, 3.65, 10.11], [0.06, 0.96, 5.67], [1.58, 1.28, 3.33], [1.72, 8.15, 7.13], [8.75, 5.4, 10.16], [1.71, 5.92, 0.97], [8.9, 9.98, 8.35], [8.05, 0.73, 4.07], [6.34, 7.29, 6.43], [8.62, 6.07, 5.12], [6.41, 5.64, 8.69], [6.97, 6.9, 1.63], [3.17, 2.63, 1.57], [4.27, 6.81, 7.84], [5.01, 1.74, 7.1]], "Si": [[6.66, 2.04, 10.08], [1.51, 7.53, 8.64], [1.87, 4.99, 9.96], [9.44, 3.52, 3.25], [4.33, 2.57, 8.3], [8.11, 5.63, 8.63], [6.92, 8.44, 1.0], [1.52, 9.23, 0.13], [2.48, 7.05, 1.87], [9.03, 8.57, 9.11], [8.44, 1.31, 8.4], [8.13, 4.59, 5.8], [0.25, 8.58, 2.79]]}}, "density": {"method": "The volume that VASP's r²SCAN+rVV10 gave after the learned potential's quench.", "known_error": "It was 4% from the measured density (root mean square) in 45 oxide glasses and dense films.", "g_per_cm3": 3.09}, "thermal_conductivity": {"method": "Calculated by the harmonic theory of Allen and Feldman, in r²SCAN+rVV10 without spin, by our plane-wave PAW DFT code. That relaxed the cell's atoms again at its volume, to 0.003 eV/Å, and found its force constants by perturbation theory, at 500 eV and Γ. They were interpolated to 4×4×4 wavevectors, with the long-ranged forces of the Born charges. A mode's diffusivity sums its couplings to the others by the heat flux, and we gave that sum's delta function a Gaussian's standard deviation of 1.6 meV, which is four spacings of the lower half of the modes. The modes have Bose–Einstein statistics, and the structure is frozen at every temperature. Anharmonicity, the long free paths of sound waves, any electrons' heat and a film's interfaces are left out.", "known_error": "It usually reads low, and it failed its check on films. For about 55 bulk oxide glasses at room temperature, it gave a median 0.8 of the measured value, and 0.65 to 1.1 for eight in ten. About a quarter of those were measured as diffusivities, which we multiplied by our own heat capacities. For 19 oxide and nitride films the median was 0.8 too, but that range was 0.5 to 1.6, and it predicted the changes between one laboratory's films no better than assuming none. In–Zn and In–Ga–Zn oxides read 0.45 to 0.75, and no oxide of Hf or Zr could be checked. Other temperatures are nearly unchecked, and the cold values can be much lower still, as Si₃N₄'s was at 100 K.", "at_300_k_w_per_m_k": 1.45, "along_x_y_and_z_at_300_k_w_per_m_k": [1.46, 1.47, 1.43], "by_temperature_w_per_m_k": {"100 K": 0.55, "150 K": 0.877, "200 K": 1.13, "250 K": 1.31, "300 K": 1.45, "400 K": 1.63, "500 K": 1.74, "600 K": 1.81}}, "dielectric_response": {"method": "Perturbation theory in r²SCAN+rVV10 by our DFT code, on a shifted 2×2×2 mesh, with the ions' part from the harmonic modes at Γ. One soft mode can dominate that part in a cell.", "known_error": "These weren't themselves checked against measurements. In 356 oxide cells both constants were a median 2% above those of a method in VASP, whose static constant erred by about 25% against measured oxides. That one was 1.6 to 1.8 times too high for five of nine films with much La or Zr, and only 0.4 to 0.6 of the four highest measured constants, those of Nb₂O₅, SrTa₂O₆, LaLuO₃ and a bismuth borate.", "electronic_dielectric_constant": 3.32, "static_dielectric_constant": 10.1, "mean_born_charges_e": {"Al": 2.76, "N": -2.29, "O": -1.97, "Si": 3.2}}, "run_times": ["r²SCAN+rVV10 relaxation, perturbation theory with a field and Allen–Feldman sums in our DFT code (100 atoms): 325 s on 16 vCPUs (AMD EPYC)."]}